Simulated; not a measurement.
{"formula": "BiScS3", "space_group": "P2_1/m", "property": "point defect", "of": {"defect": "S vacancy", "site": ["S", "2e", 0.7262, 0.25, 0.9698]}, "method": {"name": "HSE06 supercell at one k-point, with the atoms held where r²SCAN+rVV10 left them after a search in PBEsol, and corrected for its size", "program": "VASP 6.6.1, with our DFT code for the band gap and the permittivities, and pydefect 0.10.1 for the correction", "known_error": "Seven anion vacancies' levels were 0.5 eV from measured ones on average."}, "notes": ["Charges from +2 to 0 were calculated, in a supercell of 50 atoms whose images lie 10.0 Å apart. There, at one mean-value k-point, away from Γ, VASP relaxed nine defect structures with PBEsol, and then, with r²SCAN+rVV10, the best at each charge that the defect held. A relaxation stops, often at its first step in the second functional, once it is predicted to gain under 4 meV more in the first or 8 meV in the second, and that gain is counted. One that runs out of steps may have up to 50 meV left. The size correction (after Kumagai and Oba) uses a static permittivity of 13 to 47 by axis. Of three sites it is on the one that is lowest at a charge of +2, by 0.47 and 0.52 eV in PBEsol. Its other charges were started only there, and on another site its levels may differ.", "The remaining notes are on the crystal's structure and ground state.", "Without spin–orbit coupling, the gap in r²SCAN+rVV10 of a compound of Pb, Bi or Po can be far wider than the real one, as it is in PbTe and Bi₂Te₃.", "With spin–orbit coupling a gap in r²SCAN+rVV10 is usually too narrow, so it needn't be nearer the real one than the gap without."], "caution": "Some of these results are doubtful; see the notes after them.", "values": {"host_band_gap_eV": 1.81, "stable_charges": [2, 0], "further_charges_may_be_stable": true, "transition_levels": [{"charges": "+2/0", "above_valence_band_eV": 0.83, "below_conduction_band_eV": 0.99}]}, "structure": {"cell": {"a": 6.365, "b": 3.831, "c": 10.6, "beta": 103.85}, "sites": [["Bi", "2e", 0.1316, 0.25, 0.1599], ["Sc", "2e", 0.2622, 0.25, 0.5174], ["S", "2e", 0.5184, 0.25, 0.3557], ["S", "2e", 0.7262, 0.25, 0.9698], ["S", "2e", 0.9536, 0.25, 0.6301]], "relaxed_in": "r²SCAN+rVV10", "starting_structure": "a calculated one from the Alexandria database"}, "ground_state": {"method": "r²SCAN+rVV10", "program": "our DFT code", "energy_above_hull_meV_per_atom": 50, "magnetic_order": "none"}, "notes_on_the_results": {"notes": ["VASP then ran HSE06 on three of the defect's structures and on the perfect cell, with the atoms held. Those are the states that were stable in r²SCAN or might become so, and the hybrid hasn't tested any other charge. The valence-band top is the perfect cell's highest level, moved by r²SCAN's step from its k-point to the true top, and the gap of 1.8 eV is HSE06's by our DFT code. These values leave out spin–orbit coupling, which narrows the ground state's gap by 0.29 eV.", "As the Fermi level rises through the gap, the defect's charge goes from +2 to 0. (+2/0) lies 0.83 eV above the valence-band top and 0.99 eV below the conduction-band bottom. It takes more than one electron at once (negative U), and there the charge +1 lies 0.17 eV higher. No negative state was found to be stable in the gap.", "Counting from the valence-band top, the study from r²SCAN+rVV10's energies, in the same gap, has (+2/0) at 0.68 eV.", "At a charge of +2, its 3 nearest Bi (at first 2.64 to 2.87 Å away) move about 0.2 Å outwards. At a charge of 0, its 3 nearest Bi (at first 2.64 to 2.87 Å away) move about 0.1 Å inwards.", "No run was made at a negative charge, since the search stops where PBEsol shows no level of the defect's own for more electrons, so such a state isn't ruled out.", "The study in r²SCAN has these doubts, which the hybrid hasn't tested. With the Fermi level at the conduction-band bottom, Bi on S's site and a distant vacancy of Bi together cost 1.3 eV less, so there this vacancy may turn into such a pair."]}, "run_times": {"this_property": ["Our DFT code, r²SCAN single point, 2 runs (10 atoms): 9 s (36 k-points) and 20 s (150 k-points) on 4 vCPUs (AMD EPYC).", "Our DFT code, r²SCAN single point with band energies (10 atoms, 36 k-points, bands at 101 k-points): 8 s on 16 vCPUs (AMD EPYC).", "Our DFT code, r²SCAN single point with band energies, 2 runs (10 atoms, 36 k-points): 10 s (bands at 24 k-points) and 13 s (bands at 10 k-points) on 4 vCPUs (AMD EPYC).", "Our DFT code, HSE06 single point with band energies (10 atoms, 60 k-points, bands at 1 k-point): 2.0 min on 16 vCPUs (AMD EPYC).", "Our DFT code, r²SCAN single point with band energies (10 atoms, 80 k-points, bands at 4 k-points): 11 s on 4 vCPUs (AMD EPYC).", "Our DFT code, r²SCAN DFPT Γ-point phonons, permittivity and Born charges with their ground state (10 atoms, 60 k-points, further k-points of its own for the field's response): 32 s on 16 vCPUs (AMD EPYC).", "pydefect, finite-size charge corrections, 10 runs: 2 to 3 s each on 4 vCPUs (AMD EPYC), summing to 25 s.", "Its runs, timed or not, include those on the perfect crystal, and the semilocal search for the defect's structures."]}}